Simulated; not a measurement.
{"formula": "TeSe", "space_group": "P1", "property": "refractive index and optical absorption", "method": {"name": "r²SCAN+rVV10 by independent particles, moved to HSE06's gap, without excitons, local fields, phonons or spin–orbit coupling", "program": "dft", "known_error": "In our tests on 54 crystals with direct gaps over 1.2 eV, it missed the refractive index measured below the gap by 3% on average, while Abbe numbers were about a quarter too high, and absorption near the edge was often only half the measured."}, "notes": ["Local fields would lower the index and the absorption most for light polarised perpendicular to its chains. If p, d or f levels of Te form a band edge, spin–orbit coupling mixes them, which can shrink the spread between polarisations.", "The onsets share the error of HSE06's gap. In our tests on 150 semiconductors to which it gave 1 to 4 eV, HSE06 missed the measured gap by 0.3 eV on average, and was up to about 1 eV too narrow in ionic ones.", "Coordinates of k are in the reciprocal axes of the conventional cell.", "The remaining notes are on the crystal's structure and ground state.", "Without spin–orbit coupling, a narrow gap in r²SCAN+rVV10 of a compound of Sb, Te, Hg or Tl can be too wide as well as too narrow.", "With spin–orbit coupling a gap in r²SCAN+rVV10 is usually too narrow, so it needn't be nearer the real one than the gap without."], "caution": "Some of these results are doubtful; see the notes after them.", "structure": {"cell": {"a": 4.314, "b": 4.361, "c": 10.986, "alpha": 89.07, "beta": 89.46, "gamma": 61.12}, "sites": [["Te", "1a", 0, 0, 0], ["Te", "1a", 0.0043, 0.9924, 0.5149], ["Te", "1a", 0.7362, 0.7229, 0.336], ["Se", "1a", 0.5047, 0.2229, 0.1666], ["Se", "1a", 0.504, 0.23, 0.6816], ["Se", "1a", 0.7339, 0.7725, 0.8357]], "relaxed_in": "r²SCAN+rVV10", "starting_structure": "a calculated one from the Materials Project"}, "values": {"refractive_index_at_long_wavelengths": 4.14, "electronic_permittivity": 17.1, "refractive_index_at_589_nm": 5.21, "refractive_index_at_589_nm_by_polarisation": {"at 26° from a": 4.53, "at 53° from b": 4.81, "at 21° from c": 6.16}, "birefringence_at_long_wavelengths": 0.852, "birefringence_at_589_nm": 1.625, "abbe_number": null, "onset_of_direct_absorption_at_1_per_μm_eV": 1.12, "onset_above_band_gap_eV": 0.1, "onset_of_direct_absorption_at_10_per_μm_eV": 1.6, "direct_absorption_at_589_nm_per_μm": 32, "efficiency_of_an_ideal_solar_cell_0.5_μm_thick_by_direct_absorption_percent": 28.7}, "measured": ["Measured on SeTe (phase not stated): refractive index 2.8 (film, at 550 nm)."], "ground_state": {"method": "r²SCAN+rVV10", "program": "dft", "energy_above_hull_meV_per_atom": 2, "magnetic_order": "none"}, "notes_on_the_results": {"notes": ["Every transition is moved up by 0.38 eV, which makes the least direct gap 1.09 eV, as in HSE06. The band gap in HSE06 is 1.02 eV, and without phonons nothing is absorbed between the two.", "The transition across r²SCAN+rVV10's least direct gap, at a point near k = (0.32, −0.33, 0.02), is allowed: its Kane energy 2|p|²/m is 1.99 eV, as a mean over polarisations. Another strong transition lies only 0.09 eV higher, and isn't counted.", "Some polarisation reaches 1 per μm at 1.09 eV, and at 1.35 eV all of them do, a spread of 0.26 eV. The first polarisation lies at 31° from b and the last at 19° from c, 84° apart.", "Up to 8 eV, the mean ε₂, smoothed, has a peak of 32 at 2.7 eV.", "Light of 589 nm lies above the direct gap, so the index there is the real part of a complex one, which we haven't tested and which can change fast with the wavelength. The mean index rises by 0.2191 from 656 to 486 nm, for an Abbe number of 19.3, which doesn't count, since the crystal absorbs at or near those wavelengths.", "Sunlight (AM1.5G) offers 47.3 mA/cm² above the band gap of 1.02 eV, of which a film 500 nm thick on a mirror, with no reflection at its front, absorbs 43.0 by direct transitions. With only the radiative loss of a perfect absorber with that gap, a film's efficiency would be 28.7%.", "Spin–orbit coupling, which is left out, narrows the least direct gap by 0.18 eV, and may move the onsets by as much."]}, "run_times": {"this_property": ["HSE06 single point with band energies (6 atoms, 96 k-points, bands at 6 k-points): 44 s on 16 vCPUs (AMD EPYC).", "r²SCAN+rVV10 single point with independent-particle optics, 2 runs (6 atoms, 192 k-points): 58 s (1 k-point for the optics, 11 empty bands) and 14 min (33 empty bands) on 4 vCPUs (AMD EPYC).", "Together these used 70 vCPU-minutes."]}}